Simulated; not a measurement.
{"formula": "Ti3W2O12", "space_group": "Pbcn", "property": "relaxed structure and formation energy", "method": {"name": "r²SCAN", "program": "dft", "known_error": "On oxides and halides in our tests, it missed measured formation enthalpies by 0.07 eV per atom and volumes by 1% on average. Its competing phases and elements may have used any of our builds. Put on one zero, their energies agreed within 0.13 meV per atom in nine of ten, but about one magnetic run in fifty ended in another state."}, "notes": ["The values with spin–orbit coupling rest on a further run, with no atom moved. All the others leave it out.", "The hull is built from a list of measured and predicted phases of these elements, in the same method. Most of those were relaxed by a learned potential and then loosely by DFT, which in a few left the potential's cell as it was.", "In our tests the cohesive energies of 22 transition metals missed by 0.4 eV per atom on average, and a compound carries its elements' errors in proportion.", "A label such as Ti1 counts that element's sites, in the structure's order.", "The formation energy is relative to ω-Ti (lower in r²SCAN than its usual form), bcc W and O₂ molecules.", "The gap in r²SCAN is typically 20 to 30% too narrow, by our tests."], "structure": {"cell": {"a": 12.956, "b": 9.249, "c": 9.326}, "sites": [["Ti", "4c", 0, 0.025, 0.25], ["Ti", "8d", 0.1411, 0.3925, 0.6149], ["W", "8d", 0.1208, 0.2481, 0.9677], ["O", "8d", 0.0219, 0.3146, 0.5668], ["O", "8d", 0.0676, 0.1384, 0.1223], ["O", "8d", 0.0915, 0.0895, 0.8415], ["O", "8d", 0.1374, 0.4132, 0.0842], ["O", "8d", 0.1627, 0.3559, 0.8034], ["O", "8d", 0.2459, 0.3146, 0.5051]], "relaxed_in": "r²SCAN", "before_relaxation": {"source": "a calculated one from the Materials Project", "space_group": "P2_1/c", "cell": {"a": 9.245, "b": 9.406, "c": 15.902, "beta": 125.33}, "sites": [["Ti", "4e", 0.0283, 0.1094, 0.1402], ["Ti", "4e", 0.2518, 0.6158, 0.1434], ["Ti", "4e", 0.4617, 0.2477, 0.9896], ["W", "4e", 0.1294, 0.5315, 0.88], ["W", "4e", 0.3709, 0.5274, 0.6178], ["O", "4e", 0.0051, 0.2066, 0.667], ["O", "4e", 0.0832, 0.5727, 0.1648], ["O", "4e", 0.0935, 0.5062, 0.7503], ["O", "4e", 0.1719, 0.5581, 0.0158], ["O", "4e", 0.1888, 0.5601, 0.4692], ["O", "4e", 0.1966, 0.0915, 0.1142], ["O", "4e", 0.2627, 0.1442, 0.4291], ["O", "4e", 0.2856, 0.6915, 0.6512], ["O", "4e", 0.3473, 0.636, 0.9351], ["O", "4e", 0.4566, 0.5175, 0.2403], ["O", "4e", 0.4591, 0.1242, 0.0775], ["O", "4e", 0.4753, 0.1591, 0.8918]]}}, "values": {"formation_energy_eV_per_atom": -2.743, "energy_above_hull_meV_per_atom": 106, "cohesive_energy_eV_per_atom": 6.51, "band_gap_eV": 2.74, "gap_is_direct": false, "least_direct_gap_eV": 2.86, "density_g_per_cm3": 4.18, "volume_Å3_per_atom": 16.43, "magnetic_order": "none", "formation_energy_with_spin_orbit_eV_per_atom": -2.737, "band_gap_with_spin_orbit_eV": 2.73, "least_direct_gap_with_spin_orbit_eV": 2.85, "dimensions_of_bonding": 3, "is_polar": false, "nearest_neighbours_Å": {"Ti–O": 1.76, "W–O": 1.86}, "neighbours": {"Ti1 and Ti2": "4 O at 1.76 to 1.85 Å [TiO₄ tetrahedron]", "W": "6 O at 1.86 to 1.97 Å [WO₆ octahedron, angles 87 to 93°]", "O1, O2, O3, O4, O5 and O6": "1 Ti at 1.76 to 1.85 Å and 1 W at 1.86 to 1.97 Å (Ti–O–W 146 to 172°)"}, "shortest_distances_of_other_pairs_Å": {"Ti–W": 3.56}, "lowest_mixture_of_other_formulas": [{"formula": "TiO2", "space_group": "I4_1/amd", "share_of_atoms": 0.529, "formation_energy_eV_per_atom": -3.326, "structure_is_from": "the Materials Project"}, {"formula": "WO3", "space_group": "Pbcn", "share_of_atoms": 0.471, "formation_energy_eV_per_atom": -2.313, "structure_is_from": "the Materials Project"}], "energy_above_that_mixture_meV_per_atom": 106}, "notes_on_the_results": {"notes": ["DFT reaches this structure both by itself and after a learned potential has taken the relaxation's first steps. No distortion of lower symmetry was looked for, except any that an order of spins or orbitals brings, so the crystal may be unstable against one.", "The crystal's relaxation began in space group P2_1/c with 68 atoms in the primitive cell, and ended within 0.03 Å of the higher symmetry of space group Pbcn.", "Through its 4 O, each Ti shares corners with 4 W. Through its 6 O, W shares corners with 6 Ti.", "The TiO₂ in the mixture lies 14 meV per atom below its usual form, which is in space group P4_2/mnm (COD 9001681).", "No other structure of this formula was found to lie lower.", "No moments survive from a start with parallel spins.", "The band gap is indirect, from Γ to the zone-boundary point k = (0, 0.5, 0). The least direct gap lies at the zone-boundary point k = (0, 0.5, 0). Here k is in the reciprocal axes of the conventional cell."]}, "run_times": {"relaxation_and_ground_state": ["The learned potential PET-MAD, first guess at the structure, which DFT may not use (68 atoms): 37 s on 4 vCPUs (AMD EPYC).", "r²SCAN single point, 3 runs (68 atoms, 8 k-points): from 25 s to 45 s (spin-polarised) on 4 vCPUs, summing to 1.9 min.", "r²SCAN relaxation, 2 runs (68 atoms, 8 k-points): 88 s (8 steps) and 2.8 min (10 steps) on 4 vCPUs (Intel Xeon).", "r²SCAN relaxation (68 atoms, 36 k-points, 2 steps): 4 s on one H100 GPU.", "r²SCAN single point with band energies, 2 runs (68 atoms, 8 k-points): 49 s (bands at 43 k-points) and 51 s (bands at 50 k-points) on 16 vCPUs (AMD EPYC).", "r²SCAN+SOC single point with band energies (68 atoms, 8 k-points, bands at 13 k-points): 2.3 min on 16 vCPUs (AMD EPYC).", "Together these used 91 vCPU-minutes and 4 s of an H100."]}}